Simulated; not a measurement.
{"formula": "AgZn2Ga", "space_group": "R3m", "property": "relaxed structure and formation energy", "method": {"name": "r²SCAN", "program": "dft", "known_error": "On alloys and other crystals with few anions or none in our tests, it missed measured formation enthalpies by 0.05 eV per atom and volumes by 1.5% on average. Its competing phases and elements may have used any of our builds. Put on one zero, their energies agreed within 0.13 meV per atom in nine of ten, but about one magnetic run in fifty ended in another state."}, "notes": ["A learned potential took the relaxation's first steps, and DFT finished it. No distortion of lower symmetry was looked for, except any that an order of spins or orbitals brings, so the crystal may be unstable against one.", "The hull is built from a list of measured and predicted phases of these elements, in the same method. Most of those were relaxed by a learned potential and then loosely by DFT, which in a few left the potential's cell as it was.", "In our tests the cohesive energies of 22 transition metals missed by 0.4 eV per atom on average, and a compound carries its elements' errors in proportion.", "The states at the Fermi level are averaged over about 0.1 eV.", "A label such as Zn1 counts that element's sites, in the structure's order.", "The formation energy is relative to fcc Ag, hcp Zn and α-Ga.", "Our list of phases has no other structure of this formula, so none was compared."], "caution": "Some of these results are doubtful; see the notes after them.", "structure": {"cell": {"a": 2.919, "c": 25.741}, "sites": [["Ag", "3a", 0, 0, 0], ["Zn", "3a", 0, 0, 0.25], ["Zn", "3a", 0, 0, 0.4174], ["Ga", "3a", 0, 0, 0.8337]], "relaxed_in": "r²SCAN", "before_relaxation": {"source": "a calculated one from the Alexandria database", "space_group": "R3m", "cell": {"a": 2.954, "c": 26.215}, "sites": [["Ag", "3a", 0, 0, 0], ["Zn", "3a", 0, 0, 0.2499], ["Zn", "3a", 0, 0, 0.4172], ["Ga", "3a", 0, 0, 0.8336]]}}, "values": {"formation_energy_eV_per_atom": 0.031, "energy_above_hull_meV_per_atom": 67, "cohesive_energy_eV_per_atom": 2.13, "band_gap_eV": 0.0, "states_at_fermi_level_per_eV_per_atom": 0.28, "unenhanced_sommerfeld_coefficient_mJ_per_K2_per_mol_of_atoms": 0.66, "density_g_per_cm3": 8.09, "volume_Å3_per_atom": 15.83, "magnetic_order": "none", "dimensions_of_bonding": 3, "is_polar": true, "nearest_neighbours_Å": {"Zn–Ga": 2.72, "Ag–Zn": 2.73}, "neighbours": {"Ag": "6 Zn (3 at 2.73 and 3 at 2.74 Å) and 6 Ag at 2.92 Å [anticuboctahedron]", "Zn1": "3 Ga at 2.72 Å, 3 Ag at 2.73 Å and 6 Zn at 2.92 Å [anticuboctahedron]", "Zn2": "3 Ga at 2.72 Å, 3 Ag at 2.74 Å and 6 Zn at 2.92 Å [cuboctahedron]", "Ga": "6 Zn at 2.72 Å and 6 Ga at 2.92 Å [cuboctahedron]"}, "lowest_mixture_of_other_formulas": [{"formula": "AgZn2", "space_group": "Fd-3m", "share_of_atoms": 0.75, "formation_energy_eV_per_atom": -0.048, "structure_is_by_analogy": true}, {"formula": "Ga", "share_of_atoms": 0.25}], "energy_above_that_mixture_meV_per_atom": 67}, "notes_on_the_results": {"notes": ["In a separate calculation of its elastic constants at 0 K, a strain lowered the structure's energy, so it came out mechanically unstable. These values are for it undistorted.", "No lower state came from starting with parallel spins."]}, "run_times": {"relaxation_and_ground_state": ["The learned potential PET-MAD, first guess at the structure, which DFT may not use (4 atoms): 15 s on 4 vCPUs (AMD EPYC).", "r²SCAN single point, 4 runs (4 atoms): from 7 s (675 k-points, light settings) to 11 s (675 k-points, spin-polarised, light settings) on 4 vCPUs (AMD EPYC), summing to 37 s.", "r²SCAN relaxation (4 atoms, 722 k-points, 6 steps): 14 s on 4 vCPUs (AMD EPYC).", "r²SCAN relaxation (4 atoms, 3,456 k-points, 6 steps): 14 s on 16 vCPUs (AMD EPYC).", "r²SCAN single point with band energies (4 atoms, 784 k-points, bands at 338 k-points): 20 s on 4 vCPUs (AMD EPYC).", "Together these used 9.5 vCPU-minutes."]}}